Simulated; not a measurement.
{"formula": "K2UPuS6", "space_group": "P2_1/c", "property": "magnetic ground state among collinear orders", "method": {"name": "r²SCAN+rVV10", "program": "dft", "known_error": "On compounds of Ce, Yb and the actinides in our tests, it told rightly whether a magnet has a net moment or is an antiferromagnet in 29 of 41, and gave moments to 30 of 43 that have no magnetic order."}, "notes": ["The moments are spins alone, and a site's is that within a sphere whose radius is about 0.4 of its atom's shortest bond.", "A label such as S1 counts that element's sites, in the structure's order.", "The values with spin–orbit coupling rest on a further run, with no atom moved and the spins started along c. All the others leave it out. A small change in an actinide's spin doesn't show that the coupling matters little.", "A partly filled 5f shell has several states in r²SCAN, and a calculation can end in one that is up to 0.1 eV per atom above the lowest, with another gap and another ranking of the magnetic orders.", "The moments on plutonium are the spins alone, without the orbital moment, which opposes the spin and is usually as large or larger. The real moments on plutonium, and their order, may be quite different, or they may vanish.", "r²SCAN puts the filled 5f levels of plutonium too high and the empty ones too low, so the real gap may be much wider than r²SCAN's."], "caution": "Some of these results are doubtful; see the notes after them.", "structure": {"cell": {"a": 7.131, "b": 7.274, "c": 12.471, "beta": 124.83}, "sites": [["K", "4e", 0.2405, 0.0396, 0.75], ["U", "2a", 0, 0, 0], ["Pu", "2d", 0.5, 0, 0.5], ["S", "4e", 0.1714, 0.2162, 0.4673], ["S", "4e", 0.2557, 0.703, 0.47], ["S", "4e", 0.3056, 0.011, 0.2442]], "relaxed_in": "r²SCAN+rVV10", "starting_structure": "a calculated one from the Alexandria database"}, "values": {"magnetic_order": "ferromagnetic", "kind_of_order_is_decided_in_this_method": true, "net_moment_μB_per_formula_unit": 4.0, "magnetisation_T": 0.18, "site_moments_μB": {"U": 0.14, "Pu": 3.97, "S1": -0.06, "S2": -0.06, "S3": -0.06}, "with_spin_orbit": {"sizes_of_spin_moments_μB": {"Pu": 3.73}, "net_spin_moment_μB_per_formula_unit": 3.82}, "without_it_on_the_same_k_points": {"sizes_of_spin_moments_μB": {"Pu": 3.97}, "net_spin_moment_μB_per_formula_unit": 4.0}, "list_of_orders": [{"order": "parallel spins", "energy_meV_per_magnetic_atom": 0}, {"order": "spins opposed in none of the Pu–Pu pairs at 7.13 Å, half at 7.22 Å and none at 7.27 Å", "energy_meV_per_magnetic_atom": 4.9}, {"order": "spins opposed in none of the Pu–Pu pairs at 7.13 Å, 1/4 at 7.22 Å and half at 7.27 Å", "energy_meV_per_magnetic_atom": 5.1}, {"order": "spins opposed in all of the Pu–Pu pairs at 7.13 Å, half at 7.22 Å and all at 7.27 Å", "energy_meV_per_magnetic_atom": 6.9}]}, "ground_state": {"method": "r²SCAN+rVV10", "program": "dft", "energy_above_hull_meV_per_atom": 93}, "notes_on_the_results": {"notes": ["By their coarse meshes of k-points, the list's energies can be several meV off.", "This is the lowest state found from nine collinear starts. The list's distances and energies, per Pu, are from rougher runs with fewer k-points, on the structure relaxed from parallel spins. With the full k-points, and relaxed only where that promised a gain, the best other state of short period (spins opposed in all of the pairs at 7.13 Å, half at 7.22 Å and all at 7.27 Å) lies 6.8 meV per Pu higher. An order that turns over less often, as with two layers up and two down, or unevenly, as with one spin in four, lies closer to parallel spins, at +4.9 meV per Pu with the full k-points, but isn't counted as the best other state. At least one more order whose period is longer than the shortest in its direction lies closer too, and isn't counted either. The list leaves out further states, from +7.3 up."]}}